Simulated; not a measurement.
{"formula": "Li2PtH6", "space_group": "Fm-3m", "property": "lattice thermal conductivity", "of": {"temperature_K": 300}, "method": {"name": "the phonons' Boltzmann equation with three-phonon, four-phonon and isotope scattering, and wave-like tunnelling between branches, on forces from r²SCAN", "program": "The DFT code, phono3py 4.13 and FourPhonon 1.3, with our own scripts for the force constants", "known_error": "In our tests near 300 K, some in PBEsol, crystals that were too anharmonic for this method or had imaginary modes came out at 0.3 to 4 times the measured value."}, "notes": ["The crystal is taken as perfectly ordered, and any mixing of its elements on one kind of site, as in a solid solution, would usually lower the conductivity, and greatly if their masses differ widely.", "Wavevectors q are in the reciprocal axes of the conventional cell.", "The values leave out spin–orbit coupling.", "The remaining notes are on the crystal's structure and ground state.", "The gap in r²SCAN is typically 20 to 30% too narrow, by our tests."], "caution": "Some of these results are doubtful; see the notes after them.", "structure": {"cell": {"a": 6.692}, "sites": [["Li", "8c", 0.25, 0.25, 0.25], ["Pt", "4a", 0, 0, 0], ["H", "24e", 0.2436, 0, 0]], "relaxed_in": "r²SCAN", "starting_structure": "a calculated one from the Materials Project"}, "values": {"conductivity_W_per_m_K": null}, "ground_state": {"method": "r²SCAN", "program": "dft", "energy_above_hull_meV_per_atom": 0, "magnetic_order": "none"}, "notes_on_the_results": {"notes": ["The conductivity isn't settled, since at 300 K the calculated widths of its phonons are on average 55.6% of their frequencies, counting none as over 100%, and we trust this perturbation theory only up to 8%. Without four-phonon scattering, whose calculated rates are unsure once they are so high, the mean width would be 10.1%. The fitted force constants give no imaginary phonon.", "The solution itself came to 2.14 W/(m K), as a mean over directions. That and the figures below may be far off, and count as no values. In our tests, crystals that were too anharmonic mostly came out at 0.4 to 0.9 times their measured conductivities, but CuI at 4 times. The force constants were fitted to the forces in 56 randomly displaced supercells, with Born charges found by perturbation theory with r²SCAN.", "The heat capacity is 2.55 MJ/(m³ K). In displacements as large as classical thermal motion's, the cubic forces are 19% of the harmonic ones. The strongest bonds set that figure, which says little of a loosely held atom. Over all the modes, most of which carry little heat, the phonons' widths are on average 55.6% of their frequencies, and would be 10.1% without four-phonon scattering. Four-phonon collisions make 19% of the scattering of those that carry the heat.", "Half of the heat is carried by phonons below 52 cm⁻¹, and nine tenths below 87, in a spectrum that reaches 2208 and whose widest gap runs from 912 to 1846. Half is carried by free paths of over 3.2 nm, in modes that hold 2.0% of the heat capacity. Half is carried by phonons that are faster than 1.9 km/s, and half by those that live longer than 1.6 ps. These medians follow whichever modes still carry the heat, so more scattering can raise them.", "By frequency, 9% of the heat is carried below 20 cm⁻¹, and from there, in steps of 10 cm⁻¹, the shares are 11, 14, 11, 15, 14, 10, 8 and 4%, with 4% above 100. By branch, counted from the lowest at each wavevector, the first 6 carry 27, 43, 25, 0, 0 and 1%, and the other 21 together 3%.", "These are the 8 modes with the largest shares of the heat on this mesh of 1,331 wavevectors, each with its number of equivalent wavevectors, its frequency, speed and lifetime, and their joint share: branch 2 at q = (1/11, 1/11, 1/11), ×8, 17 cm⁻¹, 2.1 km/s, 10 ps, 4.7%; branch 1 at q = (1/11, 1/11, 1/11), ×8, 17 cm⁻¹, 2.1 km/s, 10 ps, 4.7%; branch 2 at q = (3/11, 1/11, 1/11), ×24, 34 cm⁻¹, 2.0 km/s, 4.5 ps, 3.9%; branch 1 at q = (3/11, 1/11, 1/11), ×24, 33 cm⁻¹, 2.1 km/s, 3.3 ps, 3.1%; branch 3 at q = (1/11, 1/11, 1/11), ×8, 30 cm⁻¹, 3.6 km/s, 2.3 ps, 3.0%; branch 2 at q = (2/11, 0, 0), ×6, 22 cm⁻¹, 2.3 km/s, 7.7 ps, 2.9%; branch 1 at q = (2/11, 0, 0), ×6, 22 cm⁻¹, 2.3 km/s, 7.7 ps, 2.9%; branch 2 at q = (2/11, 2/11, 0), ×12, 31 cm⁻¹, 2.3 km/s, 4.8 ps, 2.9%. The modes nearest Γ also stand for the longer waves that the mesh misses, so their shares, and those of the lowest frequencies, depend on the mesh. The four-phonon rates are sampled at random, so the lifetime and share of a mode that is scattered mostly that way can be far off.", "It would be 34% higher without four-phonon scattering, the same with one isotope of each element, and the same by relaxation times, which treat every collision as resisting the flow. Tunnelling between modes gives 71% of it, or 1.5 W/(m K), which is left out of the shares of the heat above. Our own correction for the longest sound waves, which phono3py's mesh samples poorly, gives 3% of the conductivity. In grains of 100 nm, whose walls scatter every phonon, it is 2.10 W/(m K), or 98% as much. That includes 1.5 W/(m K) of tunnelling, which was calculated again with the walls' scattering added to the modes' widths. Of the heat in those grains, tunnelling aside, half is carried below 54 cm⁻¹ and nine tenths below 88, and the lowest three branches carry 95%. Tunnelling isn't calculated again for the mean values without four-phonon scattering and with one isotope of each element, but is held at 1.5 W/(m K).", "By the fitted force constants, the lowest optical mode at Γ is 73 cm⁻¹, with 100% of its kinetic energy on H; and the lowest mode of the waves that double the cell, at L, is 57 cm⁻¹, moving the atoms mostly across the wavevector, with 96% of its kinetic energy on Pt. A mode can be low because its atoms are heavy, so these shares needn't show which atom is held most loosely.", "At 300 K its phonons are strongly damped. Heat then also shifts their frequencies, which is left out, and can change the value by a third or more. The widths and the four-phonon share may be too high, and the conductivity too low, since the crystal has stiff bonds, with phonons up to 2208 cm⁻¹, and where such bonds swing, as in a molecular ion, this method can overstate four-phonon scattering. Hydrogen's zero-point motion is large, and its effect on the force constants is left out. In our test, r²SCAN gave LiH 1.5 times its measured conductivity, and NaH 3 times a pressed pellet's.", "In its harmonic spectrum, by frozen waves, a mode at Γ or on the zone's boundary is too soft, beside the calculation's noise, to be sure of its frequency or that it's real."]}, "run_times": {"this_property": ["Drawing of randomly displaced supercells: 2 s on 4 vCPUs (AMD EPYC).", "r²SCAN single point, 56 runs: from 8 s (27 atoms, 24 k-points) to 15 s (45 atoms, 16 k-points) on 4 vCPUs (AMD EPYC), summing to 11 min.", "r²SCAN single point, 4 runs (45 atoms): from 6 s (24 k-points) to 10 s (50 k-points) on 16 vCPUs (AMD EPYC), summing to 32 s.", "r²SCAN DFPT permittivity and Born charges with their ground state (9 atoms, 5×5×5 k-mesh, further k-points of its own for the field's response): 6 s on 4 vCPUs (AMD EPYC).", "phono3py and FourPhonon, phonon Boltzmann transport with three-phonon scattering and randomly sampled four-phonon processes, after a fit of force constants to given forces (9 atoms, 1,331 three-phonon q-points): 68 s on 16 vCPUs (AMD EPYC).", "Together these used 69 vCPU-minutes."]}}